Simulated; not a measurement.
{"property": "migration barrier, by several methods", "host": "HfO2", "host_structure": "polar orthorhombic", "defect": "interstitial B", "charge": -1, "unpaired_electrons": 0, "definition": "The highest point of the lowest path that was found on which the guest can travel without end in at least one direction, counted from the defect's lowest form (a form is a relaxed local minimum), at a fixed charge and spin. As for diffusion in equilibrium, the path needn't pass through that form, though a guest that starts there has to get out of it first. The guest may take a host atom's site while that atom stays beside it (within 3.3 Å for the lowest form, unless the path has a lower one, and about 4.7 Å on the way, or 0.3 Å more in the larger cell). It leaves out the energy to form the defect, and any trapping at others. That path is r²SCAN's, for travel along [1 0 0]. A rough first look in r²SCAN tried the charges +3, +1 and −1. This one was taken as the lowest of those over part of the gap. It needn't be the stable one at a given Fermi level.", "in_every_method": "The structures are r²SCAN's, in fixed supercells on the host's r²SCAN lattice, and the other methods' values are at those. A method shares the doubts of those that it builds on. There is no zero-point, thermal or spin–orbit term, and the two functionals have no added dispersion term. The values are for supercells with no spin polarisation, and a state with opposite moments on two parts of the defect can be lower. A charged cell has a uniform background, and no correction, which would nearly cancel in a barrier.", "check_against_measurements": "The only measured barriers of interstitials in oxides were of H, Li and He in TiO₂, SnO₂ and In₂O₃. The methods agreed far better with each other than with those. The search can miss a lower form or path, which no later method would mend, and a measured barrier can include trapping or be along a harder direction.", "methods": [{"method": "r²SCAN", "program": "dft", "how": "Plane-wave PAW DFT, on the host's r²SCAN lattice, with the supercell fixed and all atoms free. Forms were relaxed from many starts and joined by climbing-image elastic bands, in r²SCAN at 420 eV, in 96 sites with one mean-value k-point. The search then went on from its low forms and hops in 288 sites with the Γ point. In all it took 199 relaxations and 198 bands in r²SCAN. r²SCAN's barrier is from single points on the deciding structures, at 520 eV with one mean-value k-point. Those runs were made earlier, and aren't among the times below.", "known_error": "It missed 5 measured barriers in oxides by 0.42 eV on average (at worst 1.16 too low).", "barrier_eV": 1.21}, {"method": "HSE06", "program": "dft", "how": "r²SCAN's value, plus the change from r²SCAN to HSE06 in self-consistent single points, in 96 sites at 520 eV with one mean-value k-point.", "known_error": "It missed 5 measured barriers in oxides by 0.44 eV on average (at worst 1.17 too low).", "barrier_eV": 1.35}, {"method": "RPA+ on r²SCAN's orbitals", "program": "dft", "how": "r²SCAN's value, plus the change from r²SCAN to exact exchange with random-phase correlation and a local short-range correction, evaluated once on r²SCAN's orbitals. That is for the whole cell of 96 sites at 500 eV, without the cores' correlation, at the one k-point (½, ½, 0).", "known_error": "It missed 5 measured barriers in oxides by 0.47 eV on average (at worst 1.16 too low). Another k-point moved its change by up to 0.24 eV in a test with a small gap, and by 0.03 or less in four others.", "barrier_eV": 1.19, "each_run_with_its_scf": ["49.7 minutes on 60 vCPUs, with 38 GiB", "41.6 minutes on 60 vCPUs, with 38 GiB"]}, {"method": "RPA+ on HSE06's orbitals", "program": "dft", "how": "HSE06's value, plus the change from HSE06 to exact exchange with random-phase correlation and a local short-range correction, evaluated once on HSE06's orbitals. That is for the whole cell of 96 sites at 500 eV, without the cores' correlation, at the one k-point (½, ½, 0).", "known_error": "It missed 5 measured barriers in oxides by 0.47 eV on average (at worst 1.16 too low). Other k-points moved its change by up to 0.05 eV in five hops in Si and Ge.", "barrier_eV": 1.19, "each_run_with_its_scf": ["37.3 minutes on 60 vCPUs, with 60 GiB", "72.0 minutes on 60 vCPUs, with 60 GiB"]}, {"method": "CCSD(T) embedded in RPA+", "program": "dft", "how": "The value in RPA+ on HSE06's orbitals, plus the change when coupled cluster with singles, doubles and perturbative triples replaces it for 28 electrons on and around 1 B and 3 O, in the same cell and at the same k-point. It keeps about 8 to 11 virtual natural orbitals for each occupied one, with an MP2 correction for more. The rest of the crystal stays in RPA+.", "known_error": "It missed 5 measured barriers in oxides by 0.46 eV on average (at worst 1.13 too low). A larger region or more virtual orbitals moved it by up to 0.03 eV in five simple closed-shell hops.", "barrier_eV": 1.19, "each_run_with_its_scf_and_rpa": ["125.8 minutes on 60 vCPUs, with 60 GiB", "136.3 minutes on 60 vCPUs, with 60 GiB"]}], "warnings_in_those_runs": {"correlation_precision": "With these settings, the correlated method runs partly below double precision."}, "structures": {"about": "r²SCAN's places in the smaller cell, in Å, of the atoms near the change, at the minimum and then at the saddle, where like atoms are paired by nearness. The saddle needn't lie beside the minimum, so the arrows needn't show a single hop, and an atom's periodic image may be nearer to the guest than the place that is shown. A star marks CCSD(T)'s region.", "unit_cell_ang": [[5.246, 0.0, 0.0], [0.0, 5.03, 0.0], [0.0, 0.0, 5.059]], "supercell_ang": [[10.493, 0.0, 0.0], [5.246, 10.061, 0.0], [5.246, 0.0, 10.118]], "atoms": ["B* 0.00 0.00 0.00 → 0.11 1.10 1.36", "O* 0.56 1.65 2.25 → 0.53 1.41 2.62", "O* -0.84 0.85 -0.88 → -1.00 1.01 -0.99", "O* 0.91 -0.85 -0.97 → 1.10 -1.17 -1.15", "Hf -0.22 -0.25 2.46 → -0.31 -0.48 2.80", "Hf 0.18 2.35 0.23 → 0.04 2.60 -0.22", "O 1.38 -1.37 1.40 → 1.37 -1.33 1.40", "O -2.00 0.72 1.88 → -2.12 0.67 2.15", "Hf -2.46 -0.35 0.13 → -2.36 -0.16 0.24", "Hf 0.00 -2.53 0.15 → 0.08 -2.57 0.13", "O -1.52 -1.64 -1.27 → -1.44 -1.55 -1.12", "O 2.00 1.62 -0.58 → 1.82 1.49 -0.70", "Hf 2.66 -0.17 0.17 → 2.65 -0.22 0.10", "Hf -0.33 -0.26 -2.64 → -0.28 -0.23 -2.48", "O -1.33 3.40 1.34 → -1.33 3.38 1.27", "O -1.50 -1.90 1.43 → -1.39 -1.77 1.42", "O 1.32 3.82 1.37 → 1.28 3.72 1.32", "Hf 2.39 2.49 2.69 → 2.40 2.47 2.66", "O 3.18 0.73 2.01 → 3.15 0.74 1.94"]}, "run_times": ["r²SCAN single point, in the DFT code, 2 runs (97 atoms): 14 to 16 s each on 16 vCPUs (AMD EPYC).", "HSE06 single point, in the DFT code, 2 runs (97 atoms): 84 to 103 s each on 16 vCPUs (AMD EPYC).", "RPA+ single point on r²SCAN's orbitals, in the DFT code, 2 runs (97 atoms): 2,498 to 2,985 s each on 60 vCPUs (AMD EPYC).", "RPA+ single point on HSE06's orbitals, in the DFT code, 2 runs (97 atoms): 2,240 to 4,324 s each on 60 vCPUs (AMD EPYC, Intel Xeon).", "CCSD(T) within RPA+ single point on HSE06's orbitals, in the DFT code, 2 runs (97 atoms): 7,552 to 8,178 s each on 60 vCPUs (Intel Xeon)."]}